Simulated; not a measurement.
{"formula": "Hf3Mn8Al", "space_group": "Cm", "property": "electric field gradients and quadrupole couplings", "method": {"name": "r²SCAN", "program": "dft", "known_error": "In our tests on 74 crystals, none a known magnet or with a U, 83 quadrupole couplings lay typically 10% from the measured ones, but small ones can be far off, and in four salts with nearly degenerate d orbitals Fe's Mössbauer splittings were mostly 1.6 to 3 times too large."}, "notes": ["The gradients are for atoms at rest. Vzz is the tensor's principal value of largest size. A coupling is the size of eQVzz/h, for the isotope's tabulated quadrupole moment Q (Stone, IAEA, INDC(NDS)-0833, 2021). A site's number counts its element's sites in the structure's order.", "Spin–orbit coupling is left out, which can move the gradients at and beside Hf. In our tests it moved some heavy elements' by next to nothing, and Bi's in Bi₂Se₃ by over half.", "The gradients are those of the magnetic state, whose order, uneven filling of the orbitals or slight distortion can give a site a gradient or an asymmetry that the structure's symmetry forbids. Where it makes a site's atoms differ, the largest is given. An NQR line leaves out the hyperfine field of that order, which would split it.", "The remaining notes are on the crystal's structure and ground state.", "A non-collinear magnetic order, of which none was calculated, may be lower.", "r²SCAN can give a metal moments that are too large, or that the real one lacks, and can choose the wrong order.", "r²SCAN's large moments on Mn made several metals' volumes over 5% too large in our tests."], "caution": "Some of these results are doubtful; see the notes after them.", "structure": {"cell": {"a": 8.606, "b": 5.183, "c": 8.718, "beta": 108.18}, "sites": [["Hf", "2a", 0, 0, 0], ["Hf", "2a", 0.1228, 0, 0.3744], ["Hf", "2a", 0.5019, 0, 0.5053], ["Mn", "2a", 0.0424, 0, 0.6849], ["Mn", "2a", 0.3127, 0, 0.9334], ["Mn", "2a", 0.5477, 0, 0.1837], ["Mn", "2a", 0.8056, 0, 0.435], ["Mn", "4b", 0.2967, 0.25, 0.6937], ["Mn", "4b", 0.2999, 0.2511, 0.1881], ["Al", "2a", 0.6304, 0, 0.8858]], "relaxed_in": "r²SCAN", "starting_structure": "a calculated one from the Alexandria database"}, "values": {"sites": {"Hf1": {"Vzz_1e21_V_per_m2": -7.6, "asymmetry": 0.95, "isotope": "177Hf", "quadrupole_coupling_size_MHz": 619, "highest_NQR_line_MHz": 120}, "Hf2": {"Vzz_1e21_V_per_m2": -3.94, "asymmetry": 0.89, "isotope": "177Hf", "quadrupole_coupling_size_MHz": 321, "highest_NQR_line_MHz": 63.1}, "Hf3": {"Vzz_1e21_V_per_m2": -12.5, "asymmetry": 0.38, "isotope": "177Hf", "quadrupole_coupling_size_MHz": 1015, "highest_NQR_line_MHz": 214}, "Mn1": {"Vzz_1e21_V_per_m2": 3.16, "asymmetry": 0.67, "isotope": "55Mn", "quadrupole_coupling_size_MHz": 25.2, "highest_NQR_line_MHz": 7.03}, "Mn2": {"Vzz_1e21_V_per_m2": -3.23, "asymmetry": 0.34, "isotope": "55Mn", "quadrupole_coupling_size_MHz": 25.7, "highest_NQR_line_MHz": 7.55}, "Mn3": {"Vzz_1e21_V_per_m2": -2.26, "asymmetry": 0.56, "isotope": "55Mn", "quadrupole_coupling_size_MHz": 18.0, "highest_NQR_line_MHz": 5.13}, "Mn4": {"Vzz_1e21_V_per_m2": -1.99, "asymmetry": 0.65, "isotope": "55Mn", "quadrupole_coupling_size_MHz": 15.9, "highest_NQR_line_MHz": 4.45}, "Mn5": {"Vzz_1e21_V_per_m2": -3.25, "asymmetry": 0.94, "isotope": "55Mn", "quadrupole_coupling_size_MHz": 26.0, "highest_NQR_line_MHz": 6.94}, "Mn6": {"Vzz_1e21_V_per_m2": 2.12, "asymmetry": 0.86, "isotope": "55Mn", "quadrupole_coupling_size_MHz": 16.9, "highest_NQR_line_MHz": 4.57}, "Al": {"Vzz_1e21_V_per_m2": -0.68, "asymmetry": 0.85, "Vzz_axis": "at 27° to its shortest bond (to Mn)", "isotope": "27Al", "quadrupole_coupling_size_MHz": 2.42, "highest_NQR_line_MHz": 0.656}}}, "ground_state": {"method": "r²SCAN", "program": "dft", "energy_above_hull_meV_per_atom": 66, "magnetic_order": "ferrimagnetic"}, "notes_on_the_results": {"notes": ["By Löwdin's projections, Al's p orbital along the axis of Vzz holds 0.95 electrons, and the two across it 0.94 each on average. These counts move charge from anions to cations, so they compare only between sites with like neighbours, and to about 0.03 electron. In our tests an imbalance of under 0.2 electron followed the gradient poorly.", "At Hf1, Hf2, Hf3, Mn1, Mn2, Mn3, Mn4, Mn5 and Mn6, a coarser mesh of k-points may change the gradient by up to a quarter, or by 0.04 × 10²¹ V/m² where it is small.", "Where the asymmetry is near 1, Vzz's sign and axis say little.", "The remaining notes are on the crystal's structure and ground state.", "The crystal's relaxation began in space group R3m with 12 atoms in the primitive cell, and didn't keep that symmetry.", "Another structure of this formula, one built by analogy with a form of Zr₃Mn₈Al, in space group P3m1, lies 30 meV per atom below the crystal."]}, "run_times": {"this_property": ["r²SCAN single point with electric field gradients, 2 runs (12 atoms, spin-polarised): 76 s (500 k-points) and 5.0 min (1,183 k-points) on 16 vCPUs.", "r²SCAN single point (12 atoms, 578 k-points, spin-polarised): 3.6 min on 16 vCPUs (Intel Xeon).", "Together these used 2.6 vCPU-hours."]}}